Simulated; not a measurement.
{"formula": "Cs2MnTe2", "space_group": "Ibam", "property": "lattice thermal conductivity", "of": {"temperature_K": 600}, "method": {"name": "the phonons' Boltzmann equation with three-phonon, four-phonon and isotope scattering but none by spins, and wave-like tunnelling between branches, on forces from r²SCAN+rVV10", "program": "The DFT code, phono3py 4.13 and FourPhonon 1.3, with our own scripts for the force constants", "known_error": "In our tests near 300 K, some in PBEsol, crystals that were too anharmonic for this method or had imaginary modes came out at 0.3 to 4 times the measured value."}, "notes": ["The forces are those of the antiferromagnetic state that was calculated, at 0 K. Heat that the spins carry is left out, and so is their scattering of phonons. That scattering would lower the lattice's part, above all where the spins are disordered. In our test at 300 K, MnF₂, MnO and MnTe, and NiO and Fe₂O₃ with a U, came out at 0.7 to 1.4 times their measured conductivities, but Cr₂O₃ at 3.4 times.", "Wavevectors q are in the reciprocal axes of the conventional cell. After ≡ comes the shortest equivalent one.", "The values leave out spin–orbit coupling.", "The remaining notes are on the crystal's structure and ground state.", "Without a U, the gap in r²SCAN+rVV10 of a compound with moments on an open d shell can be several times too narrow.", "With spin–orbit coupling a gap in r²SCAN+rVV10 is usually too narrow, so it needn't be nearer the real one than the gap without.", "r²SCAN+rVV10 can choose the wrong magnetic order, or give one to a crystal that really has none."], "caution": "Some of these results are doubtful; see the notes after them.", "values": {"conductivity_W_per_m_K": null}, "structure": {"cell": {"a": 7.918, "b": 15.237, "c": 7.089}, "sites": [["Cs", "8j", 0.1684, 0.3541, 0], ["Mn", "4a", 0, 0, 0.25], ["Te", "8j", 0.1826, 0.1002, 0]], "relaxed_in": "r²SCAN+rVV10", "starting_structure": "a measured one from the Crystallography Open Database"}, "ground_state": {"method": "r²SCAN+rVV10", "program": "dft", "energy_above_hull_meV_per_atom": 0, "magnetic_order": "antiferromagnetic"}, "notes_on_the_results": {"notes": ["The conductivity isn't settled, since in displacements as large as thermal motion's at 600 K the cubic forces are 38.3% of the harmonic ones, and we trust force constants of the lattice at rest only up to 30%. Its phonons' widths are on average 7.6% of their frequencies. The fitted force constants give no imaginary phonon.", "The solution itself came to 0.38 W/(m K), as a mean over directions. That and the figures below may be far off, and count as no values. In our tests, crystals that were too anharmonic mostly came out at 0.4 to 0.9 times their measured conductivities, but CuI at 4 times. The force constants were fitted to the forces in 128 randomly displaced supercells, with Born charges found by perturbation theory with PBEsol+U, on the crystal as relaxed in that, with a U of 3.9 eV on Mn.", "By direction, the solution came to 0.29 W/(m K) along a, 0.26 along b and 0.59 along c.", "The heat capacity is 0.96 MJ/(m³ K). In displacements as large as classical thermal motion's, the cubic forces are 38% of the harmonic ones. The strongest bonds set that figure, which says little of a loosely held atom. Over all the modes, most of which carry little heat, the phonons' widths are on average 7.6% of their frequencies, and would be 4.7% without four-phonon scattering. Four-phonon collisions make 19% of the scattering of those that carry the heat.", "Half of the heat is carried by phonons below 21 cm⁻¹, and nine tenths below 59, in a spectrum that reaches 197 and whose widest gap runs from 128 to 156. Half is carried by free paths of over 6.3 nm, in modes that hold 1.8% of the heat capacity. Half is carried by phonons that are faster than 1.3 km/s, and half by those that live longer than 3.5 ps. These medians follow whichever modes still carry the heat, so more scattering can raise them. Those figures are of the mean over directions. In the worst one, half of the heat is carried by modes that hold 1.3% of the heat capacity, and the carriers' velocities have a median component that way of 0.91 km/s, and their lifetimes a median of 2.2 ps. In the best, those are 1.1%, 1.2 km/s and 3.5 ps.", "By frequency, in steps of 10 cm⁻¹ from zero, the shares of the heat are 11, 37, 21, 10, 5, 6, 3 and 3%, with 3% above 80. By branch, counted from the lowest at each wavevector, the first 6 carry 26, 28, 22, 4, 2 and 1%, and the other 24 together 18%.", "These are the 8 modes with the largest shares of the heat on this mesh of 990 wavevectors, each with its number of equivalent wavevectors, its frequency, speed and lifetime, and their joint share: branch 3 at q = (0, 0, 1/11), ×2, 13 cm⁻¹, 3.0 km/s, 18 ps, 2.0%; branch 3 at q = (0, 1/5, 1/11), ×4, 14 cm⁻¹, 2.4 km/s, 14 ps, 1.8%; branch 3 at q = (1/9, 1/5, 1/11), ×8, 17 cm⁻¹, 2.2 km/s, 8.7 ps, 1.8%; branch 3 at q = (1/9, 0, 1/11), ×4, 16 cm⁻¹, 2.5 km/s, 11 ps, 1.7%; branch 2 at q = (0, 2/5, 1/11), ×4, 13 cm⁻¹, 2.8 km/s, 9.5 ps, 1.3%; branch 2 at q = (1/9, 0, 0), ×2, 6 cm⁻¹, 1.2 km/s, 62 ps, 1.2%; branch 2 at q = (1/9, 2/5, 1/11), ×8, 15 cm⁻¹, 2.2 km/s, 7.1 ps, 1.1%; branch 1 at q = (1/9, 1/5, 0), ×4, 6 cm⁻¹, 1.1 km/s, 36 ps, 1.1%. The modes nearest Γ also stand for the longer waves that the mesh misses, so their shares, and those of the lowest frequencies, depend on the mesh. The four-phonon rates are sampled at random, so the lifetime and share of a mode that is scattered mostly that way can be far off.", "It would be 22% higher without four-phonon scattering, the same with one isotope of each element, and 3% lower by relaxation times, which treat every collision as resisting the flow. Tunnelling between modes gives 26% of it, or 0.10 W/(m K), which is left out of the shares of the heat above. Our own correction for the longest sound waves, which phono3py's mesh samples poorly, gives 6% of the conductivity. In grains of 100 nm, whose walls scatter every phonon, it is 0.35 W/(m K), or 92% as much. That includes 0.10 W/(m K) of tunnelling, which was calculated again with the walls' scattering added to the modes' widths. Of the heat in those grains, tunnelling aside, half is carried below 23 cm⁻¹ and nine tenths below 61, and the lowest three branches carry 72%. With tunnelling, the conductivity within such a grain is 0.26 W/(m K) along a, 0.25 along b and 0.54 along c. Tunnelling isn't calculated again for the mean values without four-phonon scattering and with one isotope of each element, but is held at 0.10 W/(m K).", "By the fitted force constants, the lowest optical mode at Γ is 39 cm⁻¹, moving the atoms mostly along a, with 58% of its kinetic energy on Te and 41% on Cs; and the lowest mode of the waves that double the cell, at the zone-boundary point q = (0, 0, 1) ≡ (0, 1, 0), is 4 cm⁻¹, moving the atoms mostly along c, with 46% of its kinetic energy on Te, 44% on Cs and 10% on Mn. Under 40 cm⁻¹ the fit can be off by tens of cm⁻¹, and can hide a weak instability. A mode can be low because its atoms are heavy, so these shares needn't show which atom is held most loosely.", "At 600 K its phonons are strongly damped. Heat then also shifts their frequencies, which is left out, and can change the value by a third or more.", "In its harmonic spectrum, by frozen waves, a mode at Γ or on the zone's boundary is too soft, beside the calculation's noise, to be sure of its frequency or that it's real."]}, "run_times": {"this_property": ["Drawing of randomly displaced supercells: 2 s on 4 vCPUs (AMD EPYC).", "r²SCAN+rVV10 single point, 132 runs (spin-polarised): from 9 s (30 atoms, 4 k-points) to 92 s (50 atoms, 12 k-points) on 16 vCPUs (AMD EPYC), summing to 59 min.", "PBEsol+U single point (10 atoms, 32 k-points, spin-polarised): 20 s on 4 vCPUs (AMD EPYC).", "PBEsol+U relaxation (10 atoms, 32 k-points, spin-polarised, 5 steps): 36 s on 4 vCPUs (AMD EPYC).", "PBEsol+U relaxation (10 atoms, 96 k-points, spin-polarised, 2 steps): 12 s on 16 vCPUs (AMD EPYC).", "PBEsol+U single point with band energies (10 atoms, 96 k-points, bands at 30 k-points, spin-polarised): 22 s on 16 vCPUs (AMD EPYC).", "PBEsol+U single point with band energies (10 atoms, 96 k-points, bands at 8 k-points, spin-polarised): 35 s on 4 vCPUs (AMD EPYC).", "PBEsol+U DFPT permittivity and Born charges with their ground state (10 atoms, 32 k-points, further k-points of its own for the field's response, spin-polarised): 51 s on 16 vCPUs (AMD EPYC).", "phono3py and FourPhonon, phonon Boltzmann transport with three-phonon scattering and randomly sampled four-phonon processes, after a fit of force constants to given forces (10 atoms, 990 three-phonon q-points): 3.5 min on 16 vCPUs (AMD EPYC).", "Together these used 17 vCPU-hours."]}}